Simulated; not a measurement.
{"formula": "Cs3BaPb2Br9", "space_group": "P-3m1", "property": "electric field gradients and quadrupole couplings", "method": {"name": "r²SCAN+rVV10", "program": "dft", "known_error": "In our tests on 74 crystals, 83 quadrupole couplings of various elements lay typically 10% from the measured ones, and within 25% four times in five, though small ones can be far off."}, "notes": ["The gradients are for atoms at rest. Vzz is the tensor's principal value of largest size. A coupling is the size of eQVzz/h, for the isotope's tabulated quadrupole moment Q (Stone, IAEA, INDC(NDS)-0833, 2021). A site's number counts its element's sites in the structure's order.", "Spin–orbit coupling is left out, which can move the gradients at and beside Pb. In our tests it moved some heavy elements' by next to nothing, and Bi's in Bi₂Se₃ by over half.", "We haven't compared a gradient at Pb with measurement, so the known error doesn't cover it.", "The remaining notes are on the crystal's structure and ground state.", "Without spin–orbit coupling, the gap in r²SCAN+rVV10 of a halide of Tl or Pb is typically about 10% too narrow.", "With spin–orbit coupling a gap in r²SCAN+rVV10 is usually too narrow, so it needn't be nearer the real one than the gap without."], "values": {"sites": {"Cs1": {"Vzz_1e21_V_per_m2": -0.9, "asymmetry": 0.0, "isotope": "133Cs", "quadrupole_coupling_size_MHz": 0.075, "highest_NQR_line_MHz": 0.016}, "Cs2": {"Vzz_1e21_V_per_m2": 0.65, "asymmetry": 0.0, "isotope": "133Cs", "quadrupole_coupling_size_MHz": 0.054, "highest_NQR_line_MHz": 0.012}, "Ba": {"Vzz_1e21_V_per_m2": -6.74, "asymmetry": 0.0, "isotope": "137Ba", "quadrupole_coupling_size_MHz": 38.5, "highest_NQR_line_MHz": 19.2}, "Pb": {"Vzz_1e21_V_per_m2": 0.25, "asymmetry": 0.0}, "Br1": {"Vzz_1e21_V_per_m2": 16.0, "asymmetry": 0.07, "Vzz_axis": "towards a neighbouring Pb", "isotope": "79Br", "quadrupole_coupling_size_MHz": 119, "highest_NQR_line_MHz": 59.8}, "Br2": {"Vzz_1e21_V_per_m2": 11.1, "asymmetry": 0.2, "Vzz_axis": "along its bonds to Ba and Pb", "isotope": "79Br", "quadrupole_coupling_size_MHz": 82.8, "highest_NQR_line_MHz": 41.7}}}, "structure": {"cell": {"a": 8.325, "c": 10.876}, "sites": [["Cs", "1a", 0, 0, 0], ["Cs", "2d", "1/3", "2/3", 0.2714], ["Ba", "1b", 0, 0, 0.5], ["Pb", "2d", "1/3", "2/3", 0.8359], ["Br", "3e", 0.5, 0, 0], ["Br", "6i", 0.1633, 0.8367, 0.689]], "relaxed_in": "r²SCAN+rVV10", "starting_structure": "a calculated one from the Alexandria database"}, "ground_state": {"method": "r²SCAN+rVV10", "program": "dft", "energy_above_hull_meV_per_atom": 72, "magnetic_order": "none"}, "notes_on_the_results": {"notes": ["By Löwdin's projections, Br1's p orbital along the axis of Vzz holds 1.68 electrons, and the two across it 1.88 each on average; Br2's p orbital along the axis of Vzz holds 1.71 electrons, and the two across it 1.88 each on average. These counts move charge from anions to cations, so they compare only between sites with like neighbours, and to about 0.03 electron. In our tests an imbalance of under 0.2 electron followed the gradient poorly."]}, "run_times": {"this_property": ["r²SCAN+rVV10 single point with electric field gradients (15 atoms, 72 k-points): 61 s on 4 vCPUs (Intel Xeon).", "r²SCAN+rVV10 single point (15 atoms, 72 k-points): 79 s on 4 vCPUs (Intel Xeon).", "Together these used 9.3 vCPU-minutes."]}}